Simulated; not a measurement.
{"series": "Crystals in Pnma with 4+4 Pd and 4 X in the primitive cell: Hall coefficients", "what_changes": "the element X, and at times its site or the structure's type", "about": "These values are gathered from the members' own records, and the series may have further members that aren't given here. A pair of members is compared in the methods that have both. The methods disagree on it if two put it in opposite orders, each by more than any stated margin, and it's otherwise too close to tell if one is within that margin. Signs are counted likewise. A percentage is null where the mean size is within the margin. Agreement between methods doesn't show that they're right.", "quantities": [{"quantity": "the mean weak-field Hall coefficient at 295 K, for equal mean free paths, in 1e-10 m³/C", "methods_and_checks": ["Plane-wave PAW DFT, on perfect crystals at zero pressure, some of which may really be disordered, or stable only at another pressure or temperature. The main method is r²SCAN. Every method takes the main one's 0 K lattice. The transport is semiclassical, and the scattering isn't calculated: all states are assumed to have equal paths. The mean is a third of the Hall tensor's trace, and is negative for electrons. Our Hall coefficients missed their lab check, which was fixed beforehand for equal paths. In 15 nonmagnetic compounds at room temperature, two of them silicides and none an aluminide, the main method's differed from the measured ones by a median 59%, with one sign wrong, and 5 of 14 elements' signs were wrong too. For equal times the compounds' differed by 57%, with no sign wrong. With the phonons' own scattering they differed by 39%, with no sign wrong, in the 14 that gave a value. Most of the measurements are of films or were read off figures, and three doubtful ones were left out. Other studies of three of our worst misses, which we looked for only afterwards, differ from those used by up to tenfold and lie nearer to ours, so these figures may overstate our errors up to twofold."], "members": [{"member": "MgPd2 (Pnma)", "note": "In r²SCAN its ρλ differs 2-fold between directions, so a polycrystal's Hall coefficient can lie far from this mean.", "r²SCAN": -3.23, "PBEsol": -3.28, "LAK": -3.16, "HSE06": -3.0, "r²SCAN with spin–orbit coupling": -3.34}, {"member": "Pd2Al (Pnma)", "note": "The mean Hall coefficient's sign depends on the scattering: r²SCAN's for equal paths is the opposite of that for equal times, and so may be wrong. In r²SCAN its bands' parts of the mean Hall coefficient for equal paths nearly cancel, so unequal scattering could change even its sign.", "r²SCAN": -0.279, "PBEsol": -0.184, "LAK": -0.332, "HSE06": -0.648, "r²SCAN with spin–orbit coupling": -0.22}, {"member": "Pd2Zn (Pnma)", "note": "In r²SCAN its bands' parts of the mean Hall coefficient for equal paths nearly cancel, so unequal scattering could change even its sign.", "r²SCAN": -1.84, "PBEsol": -1.6, "LAK": -2.19, "HSE06": -2.92, "r²SCAN with spin–orbit coupling": -1.91}, {"member": "Pd2Ga (Pnma)", "note": "In r²SCAN its bands' parts of the mean Hall coefficient for equal paths nearly cancel, so unequal scattering could change even its sign.", "r²SCAN": 0.707, "PBEsol": 0.702, "LAK": 0.616, "HSE06": 0.571, "r²SCAN with spin–orbit coupling": 0.85}, {"member": "Pd2In (Pnma)", "note": "The mean Hall coefficient's sign depends on the scattering: r²SCAN's for equal paths is the opposite of that for equal times, and so may be wrong. In r²SCAN its bands' parts of the mean Hall coefficient for equal paths nearly cancel, so unequal scattering could change even its sign. In r²SCAN its ρλ differs 2.2-fold between directions, so a polycrystal's Hall coefficient can lie far from this mean.", "r²SCAN": -0.334, "PBEsol": -0.191, "LAK": -0.496, "HSE06": -0.137, "r²SCAN with spin–orbit coupling": -0.096}, {"member": "Pd2Sn (Pnma)", "note": "For a field along at least one axis, the Hall coefficient's sign depends on the scattering.", "r²SCAN": -1.06, "PBEsol": -1.01, "LAK": -1.07, "HSE06": -1.1, "r²SCAN with spin–orbit coupling": -1.05}, {"member": "Pd2Tl (Pnma)", "note": "In r²SCAN its bands' parts of the mean Hall coefficient for equal paths nearly cancel, so unequal scattering could change even its sign. In r²SCAN its ρλ differs 2.9-fold between directions, so a polycrystal's Hall coefficient can lie far from this mean.", "r²SCAN": 0.916, "PBEsol": 0.627, "LAK": 0.869, "HSE06": 1.05, "r²SCAN with spin–orbit coupling": 1.81}], "agreement": {"margin": 0.05, "all methods": {"on_each_member's_sign": {"agree": 7, "disagree": 0}, "on_each_pair's_order": {"agree": 19, "disagree": 2}}, "PBEsol against r²SCAN": {"on_each_member's_sign": {"agree": 7, "disagree": 0}, "on_each_pair's_order": {"agree": 19, "disagree": 1, "too_close_to_tell": 1}, "mean_difference": 0.0263, "mean_absolute_difference_as_percent_of_the_mean_size": 10.4, "mean_absolute_difference_in_changes_between_members_as_percent_of_their_mean_size": 11.3}, "LAK against r²SCAN": {"on_each_member's_sign": {"agree": 7, "disagree": 0}, "on_each_pair's_order": {"agree": 21, "disagree": 0}, "mean_difference": -0.0919, "mean_absolute_difference_as_percent_of_the_mean_size": 9.4, "mean_absolute_difference_in_changes_between_members_as_percent_of_their_mean_size": 8.8}, "HSE06 against r²SCAN": {"on_each_member's_sign": {"agree": 7, "disagree": 0}, "on_each_pair's_order": {"agree": 20, "disagree": 1}, "mean_difference": -0.152, "mean_absolute_difference_as_percent_of_the_mean_size": 26.1, "mean_absolute_difference_in_changes_between_members_as_percent_of_their_mean_size": 29.1}, "r²SCAN with spin–orbit coupling against r²SCAN": {"on_each_member's_sign": {"agree": 7, "disagree": 0}, "on_each_pair's_order": {"agree": 20, "disagree": 1}, "mean_difference": 0.166, "mean_absolute_difference_as_percent_of_the_mean_size": 18.2, "mean_absolute_difference_in_changes_between_members_as_percent_of_their_mean_size": 20.5}}}, {"quantity": "the mean weak-field Hall coefficient at 295 K, for equal relaxation times, in 1e-10 m³/C", "methods_and_checks": ["Plane-wave PAW DFT, on perfect crystals at zero pressure, some of which may really be disordered, or stable only at another pressure or temperature. The main method is r²SCAN. Every method takes the main one's 0 K lattice. The transport is semiclassical, and the scattering isn't calculated: all states are assumed to have equal times. The mean is a third of the Hall tensor's trace, and is negative for electrons. Our Hall coefficients missed their lab check, which was fixed beforehand for equal paths. In 15 nonmagnetic compounds at room temperature, two of them silicides and none an aluminide, the main method's differed from the measured ones by a median 59%, with one sign wrong, and 5 of 14 elements' signs were wrong too. For equal times the compounds' differed by 57%, with no sign wrong. With the phonons' own scattering they differed by 39%, with no sign wrong, in the 14 that gave a value. Most of the measurements are of films or were read off figures, and three doubtful ones were left out. Other studies of three of our worst misses, which we looked for only afterwards, differ from those used by up to tenfold and lie nearer to ours, so these figures may overstate our errors up to twofold."], "members": [{"member": "MgPd2 (Pnma)", "note": "In r²SCAN its ρλ differs 2-fold between directions, so a polycrystal's Hall coefficient can lie far from this mean.", "r²SCAN": -3.46, "PBEsol": -3.51, "LAK": -3.25, "HSE06": -3.07, "r²SCAN with spin–orbit coupling": -3.48}, {"member": "Pd2Al (Pnma)", "note": "The mean Hall coefficient's sign depends on the scattering: r²SCAN's for equal paths is the opposite of that for equal times, and so may be wrong. In r²SCAN its bands' parts of the mean Hall coefficient for equal paths nearly cancel, so unequal scattering could change even its sign.", "r²SCAN": 1.16, "PBEsol": 1.36, "LAK": 1.02, "HSE06": 1.1, "r²SCAN with spin–orbit coupling": 1.3}, {"member": "Pd2Zn (Pnma)", "note": "In r²SCAN its bands' parts of the mean Hall coefficient for equal paths nearly cancel, so unequal scattering could change even its sign.", "r²SCAN": -1.53, "PBEsol": -1.48, "LAK": -1.72, "HSE06": -1.71, "r²SCAN with spin–orbit coupling": -1.35}, {"member": "Pd2Ga (Pnma)", "note": "In r²SCAN its bands' parts of the mean Hall coefficient for equal paths nearly cancel, so unequal scattering could change even its sign.", "r²SCAN": 1.6, "PBEsol": 1.75, "LAK": 1.4, "HSE06": 1.47, "r²SCAN with spin–orbit coupling": 1.78}, {"member": "Pd2In (Pnma)", "note": "The mean Hall coefficient's sign depends on the scattering: r²SCAN's for equal paths is the opposite of that for equal times, and so may be wrong. In r²SCAN its bands' parts of the mean Hall coefficient for equal paths nearly cancel, so unequal scattering could change even its sign. In r²SCAN its ρλ differs 2.2-fold between directions, so a polycrystal's Hall coefficient can lie far from this mean.", "r²SCAN": 0.143, "PBEsol": 0.397, "LAK": -0.138, "HSE06": 0.269, "r²SCAN with spin–orbit coupling": 0.461}, {"member": "Pd2Sn (Pnma)", "note": "For a field along at least one axis, the Hall coefficient's sign depends on the scattering.", "r²SCAN": -0.161, "PBEsol": -0.019, "LAK": -0.247, "HSE06": -0.164, "r²SCAN with spin–orbit coupling": -0.088}, {"member": "Pd2Tl (Pnma)", "note": "In r²SCAN its bands' parts of the mean Hall coefficient for equal paths nearly cancel, so unequal scattering could change even its sign. In r²SCAN its ρλ differs 2.9-fold between directions, so a polycrystal's Hall coefficient can lie far from this mean.", "r²SCAN": 0.376, "PBEsol": 0.518, "LAK": 0.005, "HSE06": 0.437, "r²SCAN with spin–orbit coupling": 1.0}], "agreement": {"margin": 0.05, "all methods": {"on_each_member's_sign": {"agree": 4, "disagree": 1, "too_close_to_tell": 2}, "on_each_pair's_order": {"agree": 21, "disagree": 0}}, "PBEsol against r²SCAN": {"on_each_member's_sign": {"agree": 6, "disagree": 0, "too_close_to_tell": 1}, "on_each_pair's_order": {"agree": 21, "disagree": 0}, "mean_difference": 0.127, "mean_absolute_difference_as_percent_of_the_mean_size": 11.7, "mean_absolute_difference_in_changes_between_members_as_percent_of_their_mean_size": 5.8}, "LAK against r²SCAN": {"on_each_member's_sign": {"agree": 5, "disagree": 1, "too_close_to_tell": 1}, "on_each_pair's_order": {"agree": 21, "disagree": 0}, "mean_difference": -0.151, "mean_absolute_difference_as_percent_of_the_mean_size": 17.5, "mean_absolute_difference_in_changes_between_members_as_percent_of_their_mean_size": 10.4}, "HSE06 against r²SCAN": {"on_each_member's_sign": {"agree": 7, "disagree": 0}, "on_each_pair's_order": {"agree": 21, "disagree": 0}, "mean_difference": 0.0291, "mean_absolute_difference_as_percent_of_the_mean_size": 11.3, "mean_absolute_difference_in_changes_between_members_as_percent_of_their_mean_size": 11.1}, "r²SCAN with spin–orbit coupling against r²SCAN": {"on_each_member's_sign": {"agree": 7, "disagree": 0}, "on_each_pair's_order": {"agree": 21, "disagree": 0}, "mean_difference": 0.214, "mean_absolute_difference_as_percent_of_the_mean_size": 18.2, "mean_absolute_difference_in_changes_between_members_as_percent_of_their_mean_size": 11.7}}}, {"quantity": "the transverse magnetoresistance at 295 K, in 10 T and for a path of 10 nm, in %", "methods_and_checks": ["Plane-wave PAW DFT, on perfect crystals at zero pressure, some of which may really be disordered, or stable only at another pressure or temperature. The main method is r²SCAN. Every method takes the main one's 0 K lattice. The transport is semiclassical, and the scattering isn't calculated: all states are assumed to have equal paths. It's a mean over three axes at right angles, and has no lab check."], "members": [{"member": "MgPd2 (Pnma)", "r²SCAN": 2.5, "PBEsol": 2.4, "LAK": 2.7, "HSE06": 2.9, "r²SCAN with spin–orbit coupling": 3.0}, {"member": "Pd2Al (Pnma)", "r²SCAN": 1.7, "PBEsol": 1.6, "LAK": 1.8, "HSE06": 1.7, "r²SCAN with spin–orbit coupling": 2.2}, {"member": "Pd2Zn (Pnma)", "r²SCAN": 2.9, "PBEsol": 2.9, "LAK": 2.8, "HSE06": 2.8, "r²SCAN with spin–orbit coupling": 3.1}, {"member": "Pd2Ga (Pnma)", "r²SCAN": 1.9, "PBEsol": 1.9, "LAK": 2.0, "HSE06": 1.8, "r²SCAN with spin–orbit coupling": 2.6}, {"member": "Pd2In (Pnma)", "r²SCAN": 2.9, "PBEsol": 2.6, "LAK": 3.1, "HSE06": 2.8, "r²SCAN with spin–orbit coupling": 3.5}, {"member": "Pd2Sn (Pnma)", "r²SCAN": 2.1, "PBEsol": 2.0, "LAK": 2.1, "HSE06": 2.0, "r²SCAN with spin–orbit coupling": 2.9}, {"member": "Pd2Tl (Pnma)", "r²SCAN": 2.4, "PBEsol": 2.3, "LAK": 2.4, "HSE06": 2.3, "r²SCAN with spin–orbit coupling": 2.4}], "agreement": {"margin": 0.01, "all methods": {"on_each_member's_sign": {"agree": 7, "disagree": 0}, "on_each_pair's_order": {"agree": 16, "disagree": 5}}, "PBEsol against r²SCAN": {"on_each_member's_sign": {"agree": 7, "disagree": 0}, "on_each_pair's_order": {"agree": 20, "disagree": 0, "too_close_to_tell": 1}, "mean_difference": -0.1, "mean_absolute_difference_as_percent_of_the_mean_size": 4.3, "mean_absolute_difference_in_changes_between_members_as_percent_of_their_mean_size": 18.3}, "LAK against r²SCAN": {"on_each_member's_sign": {"agree": 7, "disagree": 0}, "on_each_pair's_order": {"agree": 20, "disagree": 0, "too_close_to_tell": 1}, "mean_difference": 0.0714, "mean_absolute_difference_as_percent_of_the_mean_size": 4.3, "mean_absolute_difference_in_changes_between_members_as_percent_of_their_mean_size": 23.3}, "HSE06 against r²SCAN": {"on_each_member's_sign": {"agree": 7, "disagree": 0}, "on_each_pair's_order": {"agree": 18, "disagree": 2, "too_close_to_tell": 1}, "mean_difference": -0.0143, "mean_absolute_difference_as_percent_of_the_mean_size": 5.5, "mean_absolute_difference_in_changes_between_members_as_percent_of_their_mean_size": 28.3}, "r²SCAN with spin–orbit coupling against r²SCAN": {"on_each_member's_sign": {"agree": 7, "disagree": 0}, "on_each_pair's_order": {"agree": 18, "disagree": 2, "too_close_to_tell": 1}, "mean_difference": 0.471, "mean_absolute_difference_as_percent_of_the_mean_size": 20.1, "mean_absolute_difference_in_changes_between_members_as_percent_of_their_mean_size": 58.3}}}]}